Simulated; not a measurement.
{"material": "amorphous Zr₇₈P₂₂", "nominal_atomic_percent": {"P": 22.0, "Zr": 78.0}, "how_its_cells_were_made": "The learned potential PET-MAD-S 1.6 cooled 6 melts of about 100 atoms (starting temperature 2300 to 2600 K) at 26 to 28 K/ps, with its pressure corrected to DFT's, to 45% of their starting temperature, and then to 300 K in a few ps. VASP, in r²SCAN at one k-point, without spin, then relaxed each glass's atoms and volume at 0 K. So fast a quench leaves more disorder than a real glass has, and the composition may really crystallise or unmix.", "cell": "Number 6 of 6. One cell's values scatter about the glass's.", "atoms_in_the_cell": {"P": 22, "Zr": 78}, "structure": {"method": "A learned potential's quench, relaxed in r²SCAN by VASP.", "cubic_cell_side_angstrom": 12.764, "positions_angstrom": {"P": [[3.18, 11.65, 12.14], [2.82, 4.94, 9.83], [1.02, 8.2, 9.34], [10.0, 0.16, 10.42], [7.18, 1.27, 3.53], [10.19, 11.24, 6.78], [12.57, 7.68, 4.21], [10.24, 5.2, 9.39], [6.96, 1.8, 7.19], [10.99, 2.59, 3.86], [0.97, 10.87, 3.03], [3.42, 7.84, 5.67], [4.07, 4.53, 4.91], [4.68, 2.63, 1.34], [12.23, 1.64, 7.48], [0.39, 5.19, 6.7], [0.97, 10.71, 7.28], [8.25, 9.62, 11.41], [6.54, 2.88, 10.85], [1.93, 1.68, 3.45], [3.09, 6.73, 2.0], [10.72, 11.57, 1.18]], "Zr": [[5.36, 8.69, 1.86], [12.02, 12.22, 8.93], [11.33, 2.67, 9.85], [9.03, 2.23, 11.72], [3.99, 3.32, 11.72], [3.43, 7.66, 9.96], [10.83, 3.86, 7.1], [8.6, 2.77, 5.2], [5.0, 6.64, 3.95], [5.2, 5.38, 0.89], [9.51, 1.01, 7.87], [12.17, 10.11, 5.21], [8.42, 12.16, 12.42], [11.06, 0.54, 5.46], [2.1, 0.32, 7.85], [8.09, 6.56, 8.44], [9.74, 4.04, 1.85], [10.92, 10.44, 11.52], [4.58, 0.92, 3.34], [11.4, 5.19, 4.31], [1.35, 3.18, 8.43], [7.09, 0.44, 9.59], [9.5, 0.89, 2.42], [0.15, 5.82, 9.31], [0.1, 8.03, 11.79], [8.65, 9.52, 1.24], [2.94, 4.01, 2.53], [8.96, 10.79, 9.16], [0.52, 2.86, 5.28], [1.67, 10.56, 10.08], [2.2, 8.73, 3.47], [4.95, 0.06, 6.75], [6.7, 11.67, 2.31], [3.48, 9.92, 7.42], [6.04, 4.38, 6.65], [2.39, 5.85, 12.29], [9.96, 7.78, 3.59], [2.12, 12.12, 4.96], [8.26, 5.04, 11.65], [4.81, 10.12, 4.66], [8.9, 8.96, 6.59], [3.32, 2.32, 5.74], [11.77, 0.9, 12.46], [7.24, 2.45, 1.1], [1.91, 0.87, 10.69], [0.04, 3.3, 2.0], [7.86, 12.39, 5.5], [3.17, 5.5, 7.27], [0.32, 6.39, 1.84], [6.28, 9.12, 9.58], [6.12, 3.71, 3.5], [5.26, 0.65, 12.34], [10.19, 6.94, 0.7], [6.69, 7.48, 11.93], [3.51, 11.23, 2.0], [1.05, 7.93, 6.72], [7.32, 9.1, 4.16], [0.93, 3.39, 11.7], [9.9, 7.66, 10.49], [5.74, 10.45, 12.3], [0.7, 11.22, 0.29], [8.25, 5.97, 5.34], [2.28, 1.19, 0.9], [1.79, 5.85, 4.5], [4.43, 11.84, 9.68], [2.9, 8.88, 0.05], [5.7, 7.54, 6.95], [7.58, 6.26, 2.19], [11.42, 5.07, 11.95], [6.43, 10.48, 7.26], [5.6, 5.32, 9.7], [11.6, 9.28, 8.44], [11.95, 9.34, 1.94], [4.6, 2.37, 8.8], [9.8, 10.9, 3.83], [10.96, 6.9, 6.77], [8.13, 3.51, 8.79], [12.45, 0.27, 2.89]]}}, "density": {"method": "The volume that VASP's r²SCAN gave after the learned potential's quench.", "known_error": "Against 31 measured amorphous metals it was 3% high on average, and its root-mean-square error in a change was 9%.", "g_per_cm3": 6.23}, "resistivity": {"method": "Calculated by the Kubo–Greenwood formula, in r²SCAN without spin, by our plane-wave PAW DFT code, at 500 eV on a shifted 3×3×3 mesh. The formula's delta function is broadened to a half-width of 0.1 eV at 1/e of its height. The conductivity is averaged over the axes. The structure is VASP's relaxed one, with no thermal motion, so the temperature enters only by the Fermi function. Spin–orbit coupling, localisation beyond the cell, and a real sample's impurities, voids and surfaces are left out.", "known_error": "It narrowly missed our bar on 93 measured amorphous metals with under 40% of Mn, Fe and Co. It was about 10% low on average, and the root-mean-square error of the logarithm was 26% (32% among films), against 53% for one constant. By a split made afterwards, the 71 that are based on transition metals give 21% against 28%, with 83% of clearly different pairs in the right order, where our bar is 85%. All ten that measure over 300 µΩ cm came out at 0.4 to 0.7 of that. Only one of the 93 held nitrogen, and none was a boride or phosphide of an early transition metal.", "cautions": ["Some of these results are doubtful; see the notes after them."], "at_300_k_microohm_cm": 182.0, "at_other_broadenings_microohm_cm": {"0.05 eV": 184.0, "0.2 eV": 176.0, "0.4 eV": 170.0}, "notes_on_the_results": {"cautions": ["In this cell, the program found no broadening at which the conductivity is level at 300 K.", "Among the checked alloys that were calculated at 100 to 200 µΩ cm, one constant did as well as this method (22%), so a small difference from another such alloy may not be real."]}}, "density_of_states": {"method": "Our sums over the same levels, in r²SCAN without spin, by our plane-wave PAW DFT code, each broadened by exp(−x²/s²) with s = 0.15 eV, and counting both spins.", "known_error": "It wasn't checked against measurements. A measured Sommerfeld coefficient is larger than the bare one, by the electrons' coupling to vibrations and spins.", "at_the_fermi_level_per_ev_and_atom": 0.87}, "run_times": ["r²SCAN ground state and Kubo–Greenwood sums in our DFT code (100 atoms): 283 s on 16 vCPUs (AMD EPYC)."]}